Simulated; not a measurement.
{"material": "amorphous Zr₇₂Al₂₈ oxide", "family": "amorphous high-κ oxides", "design": {"base": "Zr", "second": "Al", "second_percent": 28, "third": null, "third_percent": 0, "fourth": null, "fourth_percent": 0, "nitrogen": 0}, "nominal_atomic_percent": {"Al": 9.79, "O": 65.03, "Zr": 25.17}, "method": "One cell of this glass, which learned potentials quenched from the melt and DFT then relaxed. One cell's values scatter about the glass's. Springs kept the hot anions from pairing. So fast a quench leaves more disorder than a real glass has, and the composition may really crystallise or unmix. VASP then calculated the cells in r²SCAN+rVV10 at one k-point, without spin. A cell counts as relaxed if no force is over 0.15 eV/Å. A learned potential proposes how the ions follow a strain or a field, and directions in which it slides are pinned. That can leave one cell's modulus a fifth too high. The moduli are Voigt's averages, an upper bound. Neighbours are counted within 1.32 times the cation's usual distance to its three nearest anions, and their means are over the cations. The mean bond length averages each kind of bond's median. The formation energy is from the elements' crystals and molecules, whose runs had their own cutoff and k-meshes, with no correction. The electrons' responses are plain r²SCAN's. The spectrum is of independent electrons on a finer mesh, with the empty bands raised by HSE06's shift. Tauc's line is fitted where α is 30,000 to 200,000 per cm, and no gap is given where it ends well below the cells' lowest transitions. The index is at 633 nm, from ε∞ in a finite field, with that spectrum's dispersion.", "check_against_measurements": {"summary": "Against measurements on dense films and bulk glasses of oxides and oxynitrides, this method's mean error, and its root-mean-square error in a change, were: density 1% low and 5% (45 cases); Young's modulus 18% low and 21% (29 cases); index 1% high and 3% (34 cases); dielectric constant κ 3% low and 37% (76 cases); Tauc gap 13% low and 23% (31 cases, and 1 with no value). Over amorphous materials of all sorts, they were 1% high and 2% for 50 bond lengths, and 1% high and 13% for 53 coordination numbers. No formation energy or thermal conductivity was compared.", "properties": {"density": {"bar": "met", "least_change_taken_as_resolved": "12%"}, "Young's modulus": {"bar": "missed, with an error in a change of 21% (23% among films), against a bar of 11% and 64% for predicting no change", "least_change_taken_as_resolved": "26%"}, "refractive index": {"bar": "missed, with an error in a change of 4.1% among films, against a bar of 3.5% and 19% for predicting no change", "least_change_taken_as_resolved": "7%"}, "dielectric constant κ": {"bar": "missed, with an error in a change of 37% (45% among films), against a bar of 15% and 90% for predicting no change", "least_change_taken_as_resolved": "57%"}, "Tauc gap": {"bar": "missed, with an error in a change of 23%, against a bar of 9% and 39% for predicting no change", "least_change_taken_as_resolved": "26%"}, "mean bond length": {"bar": "missed, with an error in a change of 2.7% among films, against a bar of 2% and 22% for predicting no change", "least_change_taken_as_resolved": "4%"}, "mean coordination number": {"bar": "missed, with an error in a change of 13% (15% among films), against a bar of 10% and 69% for predicting no change", "least_change_taken_as_resolved": "17%"}}}, "known_limit": "In the comparison with measurements, five of nine films with much La or Zr had a calculated κ of 1.6 to 1.8 times the measured one, though two of LaLuO₃ had a third too little. So a rise in κ that comes from adding either may not be real.", "atoms_in_the_cell": {"Al": 10, "O": 67, "Zr": 26}, "density_g_per_cm3": 5.105, "youngs_modulus_gpa": 140.511, "mean_coordination": 6.056, "mean_bond_length_angstrom": 2.064, "formation_energy_ev_per_atom": -3.549, "bulk_modulus_gpa": 118.739, "shear_modulus_gpa": 53.927, "failures": [], "structure_from_the_learned_potential": {"cubic_cell_side_angstrom": 10.673, "positions_angstrom": {"Al": [[6.363, 7.922, 10.584], [4.65, 5.201, 3.106], [9.989, 0.548, 5.07], [7.415, 2.368, 5.486], [8.241, 8.993, 4.166], [4.774, 0.87, 0.526], [7.101, 2.875, 2.141], [5.594, 0.733, 8.133], [3.952, 6.001, 0.037], [6.156, 8.417, 7.51]], "O": [[6.294, 7.289, 6.169], [3.605, 10.164, 10.2], [7.067, 8.225, 8.986], [6.145, 1.486, 1.529], [8.72, 4.3, 1.896], [6.988, 5.529, 8.26], [0.005, 7.479, 8.326], [3.032, 8.394, 2.484], [0.634, 7.402, 3.763], [1.589, 8.397, 10.566], [9.728, 7.764, 10.501], [5.911, 0.453, 9.846], [0.079, 2.603, 0.935], [1.871, 2.317, 8.46], [6.565, 9.181, 1.12], [3.465, 5.506, 1.659], [4.287, 10.516, 1.948], [5.636, 6.816, 2.728], [3.702, 2.167, 0.151], [3.037, 0.517, 4.827], [2.173, 2.809, 5.883], [1.929, 1.228, 2.114], [9.291, 10.314, 3.641], [0.15, 5.101, 5.28], [9.077, 6.021, 7.079], [10.62, 1.874, 3.951], [3.69, 5.183, 6.833], [4.413, 8.097, 7.637], [6.542, 3.779, 6.414], [9.375, 9.975, 8.137], [2.036, 7.679, 6.003], [8.356, 0.867, 5.805], [4.498, 2.957, 7.817], [7.738, 2.806, 3.811], [8.551, 1.738, 1.646], [8.773, 1.188, 9.882], [8.983, 3.451, 5.85], [1.1, 5.046, 7.899], [0.897, 0.288, 0.017], [7.159, 3.393, 10.468], [5.38, 5.278, 4.87], [0.009, 1.469, 6.673], [0.792, 10.178, 5.411], [8.261, 5.533, 4.166], [7.353, 6.516, 0.272], [2.776, 6.464, 9.388], [9.397, 9.928, 0.918], [4.637, 4.724, 9.72], [6.498, 9.551, 4.093], [3.781, 3.543, 3.745], [4.137, 8.777, 4.727], [1.018, 4.004, 3.122], [3.267, 6.193, 4.105], [6.935, 1.877, 7.906], [9.665, 3.059, 8.492], [0.812, 9.644, 2.507], [4.661, 7.614, 10.647], [1.643, 9.855, 8.2], [8.435, 7.788, 2.776], [6.246, 10.087, 7.037], [9.125, 8.155, 5.453], [5.652, 1.784, 5.215], [9.646, 5.192, 9.916], [6.069, 4.36, 2.3], [1.785, 4.3, 10.304], [4.035, 0.42, 7.263], [0.543, 6.405, 1.344]], "Zr": [[7.453, 5.91, 2.209], [6.205, 3.782, 8.755], [4.128, 6.869, 5.823], [7.556, 0.307, 0.546], [8.587, 6.645, 9.019], [9.157, 3.246, 10.549], [10.624, 7.026, 6.114], [5.034, 10.582, 5.386], [2.949, 4.241, 8.526], [2.01, 0.755, 6.824], [4.538, 3.571, 5.739], [3.08, 8.641, 9.065], [2.45, 9.929, 1.233], [2.153, 2.368, 3.791], [10.6, 9.454, 9.538], [10.393, 0.804, 1.998], [1.797, 2.235, 10.546], [0.789, 6.231, 9.928], [0.175, 3.628, 6.86], [10.174, 8.153, 1.889], [8.899, 1.207, 7.834], [2.002, 8.914, 4.353], [7.394, 5.57, 6.002], [1.759, 5.826, 2.855], [9.567, 3.916, 3.869], [5.138, 8.76, 2.678]]}}, "structure_relaxed_by_dft": {"cubic_cell_side_angstrom": 10.65, "positions_angstrom": {"Al": [[6.369, 7.908, 10.553], [4.627, 5.182, 3.094], [9.954, 0.504, 5.044], [7.39, 2.362, 5.517], [8.172, 8.943, 4.171], [4.736, 0.89, 0.487], [7.07, 2.845, 2.15], [5.472, 0.944, 8.055], [3.954, 5.994, 0.06], [6.159, 8.472, 7.497]], "O": [[6.289, 7.316, 6.165], [3.598, 10.179, 10.173], [7.076, 8.239, 8.966], [6.109, 1.487, 1.497], [8.677, 4.253, 1.882], [7.004, 5.567, 8.214], [10.648, 7.45, 8.319], [3.009, 8.353, 2.487], [0.6, 7.42, 3.811], [1.588, 8.388, 10.541], [9.713, 7.75, 10.498], [5.879, 0.561, 9.76], [0.067, 2.603, 0.961], [1.867, 2.286, 8.459], [6.556, 9.189, 1.09], [3.425, 5.501, 1.673], [4.277, 10.488, 1.927], [5.614, 6.786, 2.694], [3.705, 2.233, 0.13], [2.955, 0.439, 4.774], [2.261, 2.793, 5.869], [1.956, 1.248, 2.066], [9.272, 10.212, 3.628], [0.191, 5.1, 5.224], [9.146, 5.901, 7.063], [10.604, 1.806, 3.916], [3.796, 5.128, 6.897], [4.427, 8.089, 7.642], [6.524, 3.816, 6.384], [9.369, 9.944, 8.079], [2.06, 7.658, 6.021], [8.342, 0.843, 5.769], [4.571, 2.789, 7.861], [7.696, 2.778, 3.82], [8.511, 1.716, 1.64], [8.814, 1.175, 9.849], [8.97, 3.429, 5.819], [1.168, 5.037, 7.876], [0.884, 0.29, 0.034], [7.164, 3.371, 10.415], [5.368, 5.292, 4.844], [0.012, 1.508, 6.621], [0.721, 10.083, 5.464], [8.259, 5.503, 4.138], [7.355, 6.499, 0.258], [2.795, 6.466, 9.385], [9.358, 9.899, 0.91], [4.652, 4.723, 9.705], [6.458, 9.525, 4.074], [3.791, 3.522, 3.722], [4.136, 8.724, 4.711], [1.017, 3.96, 3.104], [3.239, 6.151, 4.141], [6.978, 1.921, 7.815], [9.645, 3.078, 8.458], [0.823, 9.648, 2.526], [4.662, 7.614, 0.021], [1.613, 9.834, 8.204], [8.371, 7.761, 2.769], [6.192, 10.148, 7.019], [9.002, 8.06, 5.472], [5.617, 1.78, 5.246], [9.654, 5.187, 9.905], [6.043, 4.334, 2.285], [1.781, 4.294, 10.292], [3.956, 0.368, 7.209], [0.53, 6.422, 1.386]], "Zr": [[7.43, 5.879, 2.197], [6.233, 3.813, 8.723], [4.132, 6.849, 5.847], [7.508, 0.327, 0.492], [8.61, 6.645, 8.995], [9.154, 3.254, 10.518], [10.608, 7.023, 6.082], [5.004, 10.537, 5.364], [2.966, 4.171, 8.542], [1.96, 0.723, 6.823], [4.525, 3.563, 5.705], [3.077, 8.645, 9.036], [2.439, 9.897, 1.236], [2.153, 2.346, 3.775], [10.553, 9.446, 9.533], [10.357, 0.796, 1.981], [1.79, 2.23, 10.561], [0.811, 6.237, 9.941], [0.162, 3.667, 6.858], [10.124, 8.166, 1.931], [8.895, 1.205, 7.796], [2.015, 8.924, 4.369], [7.4, 5.605, 5.984], [1.719, 5.816, 2.914], [9.533, 3.874, 3.847], [5.11, 8.729, 2.642]]}}, "run_times": ["melt and quench on the learned potential PET-MAD-S 1.6 (with VASP's single points, to correct its pressure), 6 runs (100 to 103 atoms): 6,011 to 6,488 s each on 4 vCPUs (AMD EPYC).", "r²SCAN+rVV10 relaxation in VASP, 6 runs (100 to 103 atoms): 205 to 713 s each on 16 vCPUs (AMD EPYC, Intel Xeon).", "r²SCAN response to a field in VASP, 4 runs (100 to 103 atoms): 906 to 3,509 s each on 16 vCPUs (AMD EPYC, Intel Xeon).", "r²SCAN+rVV10 force constants in VASP, 4 runs (100 to 103 atoms): 603 to 879 s each on 16 vCPUs (AMD EPYC, Intel Xeon).", "r²SCAN+rVV10 elastic constants in VASP, 6 runs (100 to 103 atoms): 735 to 1,080 s each on 16 vCPUs (AMD EPYC, Intel Xeon).", "HSE06 levels in VASP, 4 runs (100 to 103 atoms): 211 to 281 s each on 16 vCPUs (AMD EPYC, Intel Xeon).", "r²SCAN optical spectrum in VASP, 4 runs (100 to 103 atoms): 717 to 1,150 s each on 16 vCPUs (AMD EPYC)."]}